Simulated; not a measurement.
{"formula": "MoFeP", "space_group": "Pnma", "property": "electric field gradients and quadrupole couplings", "method": {"name": "r²SCAN", "program": "dft", "known_error": "In our tests on 74 crystals, none a known magnet or with a U, 83 quadrupole couplings lay typically 10% from the measured ones, but small ones can be far off, and in four salts with nearly degenerate d orbitals Fe's Mössbauer splittings were mostly 1.6 to 3 times too large."}, "notes": ["The gradients are for atoms at rest. Vzz is the tensor's principal value of largest size. A coupling is the size of eQVzz/h, for the isotope's tabulated quadrupole moment Q (Stone, IAEA, INDC(NDS)-0833, 2021).", "The gradients are those of the magnetic state, whose order, uneven filling of the orbitals or slight distortion can give a site a gradient or an asymmetry that the structure's symmetry forbids. Where it makes a site's atoms differ, the largest is given. An NQR line leaves out the hyperfine field of that order, which would split it.", "The remaining notes are on the crystal's structure and ground state.", "r²SCAN puts the magnetic metals Cr, Fe and Co too low in energy beside many of their compounds, so one that has been made can seem unstable, most of all where that element is among its competing phases.", "r²SCAN can give a metal moments that are too large, or that the real one lacks, and can choose the wrong order."], "caution": "Some of these results are doubtful; see the notes after them.", "structure": {"cell": {"a": 5.893, "b": 3.638, "c": 6.682}, "sites": [["Mo", "4c", 0.027, 0.25, 0.1727], ["Fe", "4c", 0.14, 0.25, 0.5629], ["P", "4c", 0.2719, 0.25, 0.88]], "relaxed_in": "r²SCAN", "starting_structure": "a calculated one from the Materials Project"}, "values": {"sites": {"Mo": {"Vzz_1e21_V_per_m2": -6.86, "asymmetry": 0.21, "Vzz_axis": "at 17° to its shortest bond (to P)", "isotope": "95Mo", "quadrupole_coupling_size_MHz": 3.65, "highest_NQR_line_MHz": 1.08}, "Fe": {"Vzz_1e21_V_per_m2": 0.98, "asymmetry": 0.12}, "P": {"Vzz_1e21_V_per_m2": 0.45, "asymmetry": 1.0}}}, "ground_state": {"method": "r²SCAN", "program": "dft", "energy_above_hull_meV_per_atom": 16, "magnetic_order": "antiferromagnetic", "kind_of_order_is_decided_in_this_method": false}, "notes_on_the_results": {"notes": ["By Löwdin's projections, Mo's d orbitals hold 5.45 electrons, and dxy + dx²−y² − (dxz + dyz)/2 − dz² is −0.08, with z along the axis of Vzz. These counts move charge from anions to cations, so they compare only between sites with like neighbours, and to about 0.03 electron. A positive imbalance makes Vzz more positive, but uneven p orbitals, which aren't counted, often outweigh it.", "At Fe and P, a coarser mesh of k-points may change the gradient by up to a quarter, or by 0.04 × 10²¹ V/m² where it is small.", "Where the asymmetry is near 1, Vzz's sign and axis say little.", "The remaining notes are on the crystal's structure and ground state.", "Learned potentials relaxed some other structures of this formula and put them higher, and DFT didn't calculate them, so one may still be lower.", "The magnetic order is undecided, since the lowest states are too close to rank with confidence."]}, "run_times": {"this_property": ["r²SCAN single point with electric field gradients, 2 runs (12 atoms, spin-polarised): 2.0 min (1,274 k-points) and 2.2 min (600 k-points) on 16 vCPUs (AMD EPYC).", "r²SCAN single point (12 atoms, 600 k-points, spin-polarised): 2.4 min on 16 vCPUs (AMD EPYC).", "Together these used 1.8 vCPU-hours."]}}